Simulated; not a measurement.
{"formula": "CsKCa2Sb2", "space_group": "P4mm", "property": "effective masses", "method": {"name": "r²SCAN+rVV10 without spin–orbit coupling or phonons, as the bare bands' conductivity masses, averaged over each edge's carriers at 300 K", "program": "The DFT code and BoltzTraP2 26.3.1", "known_error": "We have no test on bands as narrow as its holes', whose masses depend strongly on the functional, and whose real carriers often hop as small polarons, while in our tests the electrons' masses of 12 semiconductors were 8% off HSE06's."}, "notes": ["A carrier's mass is the harmonic mean over directions.", "The distance to the next band is the least at one k-point, among the states within 0.1 eV of the edge.", "Spin–orbit coupling on its heavy atoms can change the masses markedly.", "The remaining notes are on the crystal's structure and ground state.", "The gap in r²SCAN+rVV10 is typically 20 to 30% too narrow, by our tests."], "values": {"electron_mass_mₑ": 0.7, "electron_masses_by_direction_mₑ": {"in the ab plane": 0.86, "along c": 0.51}, "electron_density_of_states_mass_mₑ": 0.69, "effective_density_of_conduction_states_at_300_K_per_cm3": 1.4e+19, "conduction_bottom_at": "M", "distance_to_the_next_conduction_band_eV": 0.4, "hole_mass_mₑ": 3.4, "hole_masses_by_direction_mₑ": {"in the ab plane": 3.3, "along c": 3.4}, "hole_density_of_states_mass_mₑ": 5.5, "effective_density_of_valence_states_at_300_K_per_cm3": 3.3e+20, "valence_top_at": "M", "distance_to_the_next_valence_band_eV": 0.08}, "structure": {"cell": {"a": 5.366, "c": 8.488}, "sites": [["Cs", "1a", 0, 0, 0], ["K", "1b", 0.5, 0.5, 0.2699], ["Ca", "2c", 0.5, 0, 0.6332], ["Sb", "1a", 0, 0, 0.4397], ["Sb", "1b", 0.5, 0.5, 0.8298]], "relaxed_in": "r²SCAN+rVV10", "starting_structure": "a calculated one from the Open Quantum Materials Database"}, "ground_state": {"method": "r²SCAN+rVV10", "program": "dft", "energy_above_hull_meV_per_atom": 17, "magnetic_order": "none"}, "run_times": {"this_property": ["r²SCAN+rVV10 single point with band energies, 2 runs (6 atoms, 36 k-points): 10 s (bands at 32 k-points) and 16 s (bands at 30 k-points) on 4 vCPUs (Intel Xeon).", "r²SCAN+rVV10 single point with band energies, 4 runs (6 atoms, 36 k-points): from 9 s (bands at 171 k-points) to 20 s (bands at 320 k-points) on 16 vCPUs (Intel Xeon), summing to 58 s.", "BoltzTraP2, band interpolation and Boltzmann transport (6 atoms, 7 bands, 449 irreducible k-points): 10 s on 4 vCPUs (AMD EPYC).", "Together these used 18 vCPU-minutes."]}}